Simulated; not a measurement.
{"formula": "Ni5(Se2O5)2(HSeO3)2Cl4", "space_group": "C2/c", "property": "magnetic ground state among collinear orders", "method": {"name": "r²SCAN+U (U = 2.4 eV on Ni)", "program": "dft", "known_error": "On oxides and halides with a U in our tests, it told rightly whether a magnet has a net moment or is an antiferromagnet in 158 of 184, missed measured ordered moments by 0.3 μB on average, and gave an order to 10 of 11 that really have none. Its competing phases and elements may have used any of our builds. Put on one zero, their energies agreed within 0.13 meV per atom in nine of ten, but about one magnetic run in fifty ended in another state."}, "notes": ["The moments are spins alone, and a site's is that within a sphere whose radius is about 0.4 of its atom's shortest bond.", "A label such as Ni1 counts that element's sites, in the structure's order.", "In our tests on oxides of divalent Mn or Ni, the gap in r²SCAN with a U was mostly too narrow, by up to 1.8 eV."], "caution": "Some of these results are doubtful; see the notes after them.", "structure": {"cell": {"a": 21.806, "b": 8.428, "c": 12.76, "beta": 118.14}, "sites": [["Ni", "4a", 0, 0, 0], ["Ni", "8f", 0.1638, 0.0774, 0.1899], ["Ni", "8f", 0.2431, 0.2029, 0.8748], ["H", "8f", 0.0281, 0.3459, 0.9448], ["Se", "8f", 0.0979, 0.1958, 0.9023], ["Se", "8f", 0.115, 0.2934, 0.5988], ["Se", "8f", 0.18, 0.4311, 0.2913], ["Cl", "8f", 0.0593, 0.1048, 0.198], ["Cl", "8f", 0.237, 0.0729, 0.4023], ["O", "8f", 0.035, 0.2253, 0.5541], ["O", "8f", 0.0712, 0.3742, 0.9414], ["O", "8f", 0.0986, 0.0678, 0.0061], ["O", "8f", 0.108, 0.4428, 0.6958], ["O", "8f", 0.1646, 0.1626, 0.7062], ["O", "8f", 0.1815, 0.2548, 0.9536], ["O", "8f", 0.1863, 0.3148, 0.1893], ["O", "8f", 0.2464, 0.4402, 0.8315]], "relaxed_in": "r²SCAN+U (U = 2.4 eV on Ni)", "starting_structure": "a calculated one from the Materials Project"}, "values": {"magnetic_order": "ferrimagnetic", "kind_of_order_is_decided_in_this_method": false, "net_moment_μB_per_formula_unit": 2.0, "magnetisation_T": 0.045, "site_moments_μB": {"Ni1": 1.69, "Ni2": 1.68, "Ni3": -1.7, "Cl1": 0.09, "O3": 0.05, "O6": -0.05}, "list_of_orders": [{"order": "spins opposed in all of the Ni2–Ni3 pairs at 3.13 Å, all of the Ni3–Ni3 pairs at 3.16 Å and none of the Ni2–Ni2 pairs at 5.37 Å", "energy_meV_per_magnetic_atom": -1.7}, {"order": "spins opposed in half of the Ni2–Ni3 pairs at 3.13 Å, all of the Ni3–Ni3 pairs at 3.16 Å and all of the Ni2–Ni2 pairs at 5.37 Å", "energy_meV_per_magnetic_atom": -1.2}, {"order": "spins opposed in none of the Ni2–Ni3 pairs at 3.13 Å, all of the Ni3–Ni3 pairs at 3.16 Å and none of the Ni2–Ni2 pairs at 5.37 Å", "energy_meV_per_magnetic_atom": -1.1}, {"order": "the ground state's order (spins opposed in all of the Ni2–Ni3 pairs at 3.13 Å, none of the Ni3–Ni3 pairs at 3.16 Å and none of the Ni2–Ni2 pairs at 5.37 Å)", "energy_meV_per_magnetic_atom": -1.1}, {"order": "parallel spins", "energy_meV_per_magnetic_atom": 0}]}, "ground_state": {"method": "r²SCAN+U", "program": "dft", "energy_above_hull_meV_per_atom": 0}, "notes_on_the_results": {"notes": ["By their coarse meshes of k-points, the list's energies can be several meV off.", "The magnetic order is undecided, since the lowest states are too close to rank with confidence. One of them has opposed spins and no net moment, and the values are for another. Spins are opposed in all of the Ni2–Ni3 pairs at 3.13 Å and in none of the Ni3–Ni3 pairs at 3.16 Å.", "No state is clearly lower than this one, of those found from 77 collinear starts. The list's distances and energies, per Ni, are from rougher runs with fewer k-points, on the structure relaxed from parallel spins. With the full k-points, and relaxed only where that promised a gain, this state lies 1.1 meV per Ni below parallel spins. Relaxing this order promised next to no gain, so its structure is the one to which the parallel start relaxed. The gap depends on the order: in r²SCAN+U and on the same k-points, another state, with opposed spins and no net moment, has a gap that is 0.18 eV wider. In the rougher runs, an opposed order at −1.7 meV per Ni has a gap in r²SCAN+U that is 0.26 eV wider than parallel spins'. The list leaves out further states, from −1.1 up."]}}